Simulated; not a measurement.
{"formula": "SnS", "space_group": "Pnma", "property": "sound speeds, the Debye temperature, and rough estimates of the thermal conductivity", "method": {"name": "Christoffel's equation for sound, starting from the crystal as relaxed in vdW-DF3-opt2", "program": "VASP 6.6.1", "run_in": "vdW-DF3-opt2", "by_quantity": ["Debye temperature, longitudinal speed of sound, transverse speed of sound: vdW-DF3-opt2, from the elastic constants"], "in_general": "The elastic constants, from strained cells in the ground state's own method, give the speeds and the Debye temperature. Cahill's model gives the conductivity of a glass, and Slack's formula a rough one for the crystal, with no scattering calculated and the anharmonicity guessed from Poisson's ratio. In our test on 51 measured crystals, with r²SCAN's elastic constants, Slack's was typically off by a factor of 2.6, either way. The ground state's own program gives the stresses. Our own scripts fit the elastic constants to them, and apply the published formulas."}, "values": {"longitudinal_sound_speed_of_a_polycrystal_in_km/s": 3.53, "shear_sound_speed_of_a_polycrystal_in_km/s": 2.07, "Debye_mean_of_the_sound_speeds_in_km/s": 2.25, "highest_sound_speed_in_any_direction_in_km/s": 4.25, "lowest_sound_speed_in_any_direction_in_km/s": 1.46, "acoustic_impedance_of_a_polycrystal_in_MRayl": 18.1, "Debye_temperature_from_the_elastic_constants_in_K": 231, "least_lattice_thermal_conductivity_at_300_K_by_Cahill's_model_in_W/(m_K)": 0.49, "lattice_thermal_conductivity_at_300_K_by_Slack's_formula_in_W/(m_K)": 3.5}, "structure": {"cell": {"a": 11.255, "b": 4.013, "c": 4.323}, "sites": [["Sn", "4c", 0.1194, 0.25, 0.1204], ["S", "4c", 0.3521, 0.25, 0.0268]], "relaxed_in": "vdW-DF3-opt2", "starting_structure": "a measured one from the Crystallography Open Database"}, "notes_on_the_results": {"notes": ["Sound, from the elastic constants by VASP's vdW-DF3-opt2: in a polycrystal 3.53 km/s lengthwise and 2.07 in shear, from a bulk modulus of 34.5 GPa, a shear modulus of 22.0 GPa and a density of 5.13 g/cm³. Its acoustic impedance is 18.1 MRayl.", "The three waves' speeds in km/s are 3.45, 2.09 and 2.08 along a; 4.01, 2.79 and 2.09 along b; 2.83, 2.79 and 2.08 along c. Over all directions they range from 1.46 to 4.25.", "Debye temperature: 231 K, from a mean speed of 2.25 km/s, which is over the single crystal's directions and weights the slowest waves most.", "Cahill's model gives 0.49 W/(m K) at 300 K for the conductivity that its lattice would have as a glass, which is roughly the least that it could have.", "Slack's formula gives 3.5 W/(m K) at 300 K, for 8 atoms in the primitive cell and a Grüneisen parameter of 1.44, which is only guessed from Poisson's ratio, 0.24. No scattering of phonons was calculated."]}, "run_times": {"this_calculation": ["The learned potential PET-OMat, finite-difference Hessian to precondition DFT's relaxation, 7 runs (8 atoms): 10 to 13 s each on 4 vCPUs (Intel Xeon), summing to 76 s.", "VASP, vdW-DF3-opt2 relaxation in a fixed cell for the elastic constants, 7 runs (8 atoms, 270 k-points): from 1.8 min (2 steps) to 7.7 min (3 steps) on 16 vCPUs, summing to 38 min.", "Together these used 10 vCPU-hours."]}}